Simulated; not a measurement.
{"formula": "TiC", "space_group": "Fm-3m", "property": "the thermal expansion, the Grüneisen parameter, and the volume and bulk modulus when warm", "method": {"name": "quasi-harmonic phonons, starting from the crystal as relaxed in r²SCAN", "program": "The DFT code; the learned potential PET-OMAD; the learned potential PET-MAD; the learned potential PET-OMat", "settings": {"functional": "PBEsol", "axes": false}, "run_in": "PBEsol", "by_quantity": ["bulk modulus: PBEsol, Reuss's bound at 300 K, on the crystal relaxed again in that", "Grüneisen parameter, linear thermal expansion: PBEsol, quasi-harmonic to first order, at 300 K, on the crystal relaxed again in that", "heat capacity: PBEsol, quasi-harmonic to first order, at constant pressure, with the electrons' part, if any, at 300 K, on the crystal relaxed again in that", "mean linear thermal expansion: PBEsol, quasi-harmonic to first order, on the crystal relaxed again in that"], "in_general": "Phonons at a few wavevectors are calculated with the crystal pulled and pushed, after relaxing it in the chosen functional. Grüneisen's relation gives the expansion, at the volume of 0 K. Further anharmonicity and magnetic disorder are left out. For 50 simple crystals at 300 K, PBEsol and r²SCAN were typically 5–10% off measurement, and one time in ten a quarter off (Adachi, 2009; Corruccini and Gniewek, 1961; others). The DFT code gives the forces and stresses. Our own scripts take the compliance and the phonons by finite differences, and sum over the modes. Learned potentials, on structures that they relaxed, usually guide the choice of wavevectors and swelling.", "caveats": ["Learned potentials only chose its wavevectors and screened its stability.", "This first-order formula was chosen here over the full quasi-harmonic one because it matched measured expansions better, and this crystal may have been among those compared."]}, "structure": {"cell": {"a": 4.328}, "sites": [["Ti", "4a", 0, 0, 0], ["C", "4b", 0.5, 0.5, 0.5]], "relaxed_in": "r²SCAN", "starting_structure": "a measured one from the Crystallography Open Database"}, "values": {"mean_linear_thermal_expansion_at_300_K_by_PBEsol_in_10⁻⁶/K": 5.7, "mean_linear_thermal_expansion_from_300_to_1000_K_by_PBEsol_in_10⁻⁶/K": 7.3, "mean_Grüneisen_parameter_at_300_K_by_PBEsol": 1.56, "thermal_pressure_coefficient_at_300_K_by_PBEsol_in_MPa/K": 4.42, "Reuss_bulk_modulus_at_300_K_by_PBEsol_in_GPa": "258.8 (and 267.6 at 0 K without vibrations)", "heat_capacity_at_constant_pressure_at_300_K_by_PBEsol_in_J/(K·mol_of_atoms)": 17.2, "volume_at_300_K_with_vibrations_by_PBEsol_in_Å³_per_atom": "9.99 (and 9.89 without them)", "mean_linear_thermal_expansion_at_300_K_in_the_full_quasi-harmonic_approximation_by_PBEsol_in_10⁻⁶/K": 5.8, "share_of_the_positive_part_of_the_expansion_at_300_K_that_modes_with_a_negative_Grüneisen_parameter_cancel_by_PBEsol_in_%": 0}, "notes_on_the_results": {"notes": ["Thermal expansion, quasi-harmonic to first order, in the DFT code with PBEsol, after relaxing the crystal again in that method, to 9.89 Å³ per atom. The phonons are frozen waves at 5 special wavevectors, in supercells of up to 8 atoms, with the crystal pulled and pushed by up to 0.8%. The wavevectors were chosen by the learned potentials PET-OMAD and PET-MAD, which give 5.4 and 6.1 × 10⁻⁶/K for the mean coefficient, on structures that the potentials relaxed and DFT didn't. In our tests such a set typically missed a denser one's mean coefficient by 1%, and one time in ten by 4%.", "At 300 K the mean linear coefficient is 5.7 × 10⁻⁶/K. The mean coefficient is 1.3 at 100 K, 4.0 at 200 K, 6.6 at 400 K, 7.1 at 500 K, 7.6 at 700 K, 7.9 at 1000 K and 8.0 at 1300 K, and averages 7.3 from 300 to 1000 K. The modes and the stiffness are kept as at 0 K, so a real crystal's coefficient usually rises further when hot.", "At 300 K the coefficient is the mean Grüneisen parameter, 1.56, times the heat capacity, 2.84 J/(K cm³), over three times the bulk modulus, 260.9 GPa by Reuss's bound, all at the volume that zero-point motion gives at 0 K. The first two multiply to the thermal pressure coefficient, by which the pressure rises at fixed volume: 4.42 MPa/K. The full quasi-harmonic approximation, which lets the crystal soften as it swells and here, as a simplification, takes each frequency as a straight line in the strain, gives 5.8 × 10⁻⁶/K, which is no surer.", "The lower half of the modes, at 302 cm⁻¹ on average and with 96% of their kinetic energy on Ti, have a Grüneisen parameter of 1.63, and add 3.6 × 10⁻⁶/K to the mean coefficient. For the upper half (602 cm⁻¹, 96% on C) those are 1.45 and 2.0. In our test, a finer set of wavevectors typically moved such a parameter by under 0.1, but by up to 0.4, and a frequency by up to 6%. No mode at these wavevectors has a negative Grüneisen parameter.", "Zero-point motion changes the static crystal's volume by +0.76%, and warming to 300 K by a further +0.24%, which makes 9.99 Å³ per atom. That takes the bulk modulus from the static crystal's 267.6 GPa to 258.8. The heat capacity at 300 K is 17.1 J/(K·mol of atoms) at constant volume, and 17.2 at constant pressure. Of each, 0.1 is the electrons'.", "The calculated modes' frequencies follow, in cm⁻¹ at the volume of 0 K, with each one's Grüneisen parameter under an even pressure in brackets. At q = (1/4, 1/4, 1/4), which stands for 12.5% of the zone: 2 × 190 (1.93), 307 (1.29), 2 × 551 (1.67), 657 (1.33). At q = (1/2, 0, 0), which stands for 12.5% of the zone: 2 × 208 (0.81), 303 (2.21), 2 × 522 (1.85), 656 (1.14). At q = (3/4, 1/4, 1/4), which stands for 37.5% of the zone: 284 (1.82), 308 (1.79), 391 (1.44), 556 (1.52), 603 (1.35), 661 (1.25). At q = (1/2, 1/2, 0), which stands for 25.0% of the zone: 255 (2.49), 278 (1.10), 397 (1.50), 568 (1.67), 596 (1.34), 692 (1.16). At W, which stands for 12.5% of the zone: 2 × 334 (1.54), 354 (1.58), 2 × 584 (1.45), 651 (1.25). Here q is in the reciprocal axes of the conventional cell.", "In DFT the crystal is stable at the wavevectors that were calculated, near the volume that zero-point motion gives it, and hasn't been tested elsewhere. The electrons are smeared by 0.25 eV, which can hide an instability that comes from states near the Fermi level. The crystal is stable throughout the zone in the learned potentials PET-OMAD, PET-MAD and PET-OMat, on structures that the potentials relaxed and DFT didn't. Left out are defects, melting and other changes of phase, and any anharmonicity beyond the modes' shift with strain."], "on_the_method": {"caveats": ["The wavevectors were chosen by the learned potentials PET-OMAD and PET-MAD, which give 5.4 and 6.1 × 10⁻⁶/K for the mean coefficient, on structures that the potentials relaxed and DFT didn't. In our tests such a set typically missed a denser one's mean coefficient by 1%, and one time in ten by 4%.", "For the upper half (602 cm⁻¹, 96% on C) those are 1.45 and 2.0. In our test, a finer set of wavevectors typically moved such a parameter by under 0.1, but by up to 0.4, and a frequency by up to 6%."]}}, "run_times": {"this_calculation": ["PBEsol single point, 19 runs: from 1 s (2 atoms, 432 k-points) to 8 s (8 atoms, 385 k-points) on 4 vCPUs (AMD EPYC), summing to 85 s.", "PBEsol relaxation, 2 runs (2 atoms): 2 s (16×16×16 k-mesh, 4 steps) and 5 s (22×22×22 k-mesh, 3 steps) on 4 vCPUs (AMD EPYC).", "The learned potential PET-OMAD, relaxation, and quasi-harmonic phonons in supercells (2-atom unit cell): 24 s on 4 vCPUs (AMD EPYC).", "The learned potential PET-MAD, relaxation, and quasi-harmonic phonons in supercells (2-atom unit cell): 28 s on 4 vCPUs (AMD EPYC).", "The learned potential PET-OMat, relaxation, and quasi-harmonic phonons in supercells (2-atom unit cell): 24 s on 4 vCPUs (AMD EPYC).", "Together these used 11 vCPU-minutes."]}}